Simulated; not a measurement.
{"formula": "Rb4U3Si4O17", "space_group": "C2/m", "property": "electric field gradients and quadrupole couplings", "method": {"name": "r²SCAN+U (U = 1 eV on uranium)", "program": "dft", "known_error": "In our tests on 74 crystals, none a known magnet or with a U, 83 quadrupole couplings lay typically 10% from the measured ones, but small ones can be far off, and in four salts with nearly degenerate d orbitals Fe's Mössbauer splittings were mostly 1.6 to 3 times too large."}, "notes": ["The gradients are for atoms at rest. Vzz is the tensor's principal value of largest size. A coupling is the size of eQVzz/h, for the isotope's tabulated quadrupole moment Q (Stone, IAEA, INDC(NDS)-0833, 2021). A site's number counts its element's sites in the structure's order.", "Spin–orbit coupling is left out, which can move the gradients at and beside U. In our tests it moved some heavy elements' by next to nothing, and Bi's in Bi₂Se₃ by over half.", "The gradients are those of the magnetic state, whose order, uneven filling of the orbitals or slight distortion can give a site a gradient or an asymmetry that the structure's symmetry forbids. Where it makes a site's atoms differ, the largest is given. An NQR line leaves out the hyperfine field of that order, which would split it.", "The remaining notes are on the crystal's structure and ground state.", "The ground state's moments on uranium are the spins alone, without the orbital moments that spin–orbit coupling brings. The real moments on uranium, and their order, may be quite different, or they may vanish.", "In our tests on UO₂, CeO₂ and CeF₃, the gap in r²SCAN+U was about 1 to 3 eV too narrow (against the measured gaps in Chen and Kaltsoyannis, J. Phys. Chem. C 126, 11426, 2022; Lukens et al., Chemical Science, 2023; and Itoh et al., Journal of Luminescence, 2009).", "With spin–orbit coupling a gap in r²SCAN+U is usually too narrow, so it needn't be nearer the real one than the gap without.", "r²SCAN+U can choose the wrong magnetic order, or give one to a crystal that really has none."], "caution": "Some of these results are doubtful; see the notes after them.", "values": {"sites": {"Rb1": {"Vzz_1e21_V_per_m2": 4.06, "asymmetry": 0.05, "Vzz_axis": "at 70° to its shortest bond (to O)", "isotope": "87Rb", "quadrupole_coupling_size_MHz": 13.1, "highest_NQR_line_MHz": 6.56}, "Rb2": {"Vzz_1e21_V_per_m2": -2.53, "asymmetry": 0.18, "Vzz_axis": "towards a neighbouring O", "isotope": "87Rb", "quadrupole_coupling_size_MHz": 8.18, "highest_NQR_line_MHz": 4.11}, "U1": {"Vzz_1e21_V_per_m2": null}, "U2": {"Vzz_1e21_V_per_m2": null}, "Si": {"Vzz_1e21_V_per_m2": 1.97, "asymmetry": 0.51}, "O1": {"Vzz_1e21_V_per_m2": 2.9, "asymmetry": 0.05, "isotope": "17O", "quadrupole_coupling_size_MHz": 1.8, "highest_NQR_line_MHz": 0.539}, "O2": {"Vzz_1e21_V_per_m2": 0.52, "asymmetry": 0.94, "isotope": "17O", "quadrupole_coupling_size_MHz": 0.324, "highest_NQR_line_MHz": 0.086}, "O3": {"Vzz_1e21_V_per_m2": 7.84, "asymmetry": 0.27, "isotope": "17O", "quadrupole_coupling_size_MHz": 4.85, "highest_NQR_line_MHz": 1.43}, "O4": {"Vzz_1e21_V_per_m2": 4.52, "asymmetry": 0.13, "isotope": "17O", "quadrupole_coupling_size_MHz": 2.8, "highest_NQR_line_MHz": 0.837}, "O5": {"Vzz_1e21_V_per_m2": 4.42, "asymmetry": 0.17, "isotope": "17O", "quadrupole_coupling_size_MHz": 2.74, "highest_NQR_line_MHz": 0.816}, "O6": {"Vzz_1e21_V_per_m2": 4.33, "asymmetry": 0.3, "isotope": "17O", "quadrupole_coupling_size_MHz": 2.68, "highest_NQR_line_MHz": 0.79}}}, "structure": {"cell": {"a": 11.516, "b": 7.557, "c": 11.747, "beta": 108.05}, "sites": [["Rb", "4i", 0.3042, 0, 0.4817], ["Rb", "4i", 0.345, 0, 0.0674], ["U", "2a", 0, 0, 0], ["U", "4i", 0.0554, 0, 0.6869], ["Si", "8j", 0.1578, 0.2951, 0.2365], ["O", "2c", 0, 0, 0.5], ["O", "4i", 0.1074, 0, 0.8667], ["O", "4i", 0.3932, 0, 0.7844], ["O", "8j", 0.0871, 0.2001, 0.3203], ["O", "8j", 0.1281, 0.2061, 0.1054], ["O", "8j", 0.197, 0.2024, 0.69]], "relaxed_in": "r²SCAN+U (U = 1 eV on uranium)", "starting_structure": "a guess, made by putting other elements into another crystal's structure, and relaxing or resizing it with learned potentials"}, "ground_state": {"method": "r²SCAN+U", "program": "dft", "energy_above_hull_meV_per_atom": 11, "magnetic_order": "antiferromagnetic"}, "notes_on_the_results": {"notes": ["In 10²¹ V/m², Vzz comes out as −14.6 (asymmetry 0.83) at U1 and +17.8 (asymmetry 0.60) at U2. That isn't given as a value, since the f shell may be partly filled, and this calculation can't be relied on for which of its orbitals are filled.", "Where the asymmetry is near 1, Vzz's sign and axis say little.", "The remaining notes are on the crystal's structure and ground state.", "The electrons with a U may settle in several states, and this is the lowest that a search found in this cell.", "The ground state's band edges weren't searched for again with spin–orbit coupling, so its gap with that may be too wide."]}, "run_times": {"this_property": ["r²SCAN+U single point with electric field gradients (56 atoms, 49 k-points, spin-polarised): 2.9 min on 16 vCPUs (Intel Xeon)."]}}